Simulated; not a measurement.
{"formula": "AlMoSbO6", "space_group": "P-31c", "property": "electric field gradients and quadrupole couplings", "method": {"name": "r²SCAN", "program": "dft", "known_error": "In our tests on 74 crystals, none a known magnet or with a U, 83 quadrupole couplings lay typically 10% from the measured ones, but small ones can be far off, and in four salts with nearly degenerate d orbitals Fe's Mössbauer splittings were mostly 1.6 to 3 times too large."}, "notes": ["The gradients are for atoms at rest. Vzz is the tensor's principal value of largest size. A coupling is the size of eQVzz/h, for the isotope's tabulated quadrupole moment Q (Stone, IAEA, INDC(NDS)-0833, 2021).", "Spin–orbit coupling is left out, which can move the gradients at and beside Sb. In our tests it moved some heavy elements' by next to nothing, and Bi's in Bi₂Se₃ by over half.", "The remaining notes are on the crystal's structure and ground state.", "r²SCAN can choose the wrong magnetic order, or give one to a crystal that really has none."], "caution": "Some of these results are doubtful; see the notes after them.", "values": {"sites": {"Al": {"Vzz_1e21_V_per_m2": 0.37, "asymmetry": 0.18, "isotope": "27Al", "quadrupole_coupling_size_MHz": 1.3, "highest_NQR_line_MHz": 0.388}, "Mo": {"Vzz_1e21_V_per_m2": 14.9, "asymmetry": 0.02, "isotope": "95Mo", "quadrupole_coupling_size_MHz": 7.95, "highest_NQR_line_MHz": 2.38}, "Sb": {"Vzz_1e21_V_per_m2": 3.95, "asymmetry": 0.03, "Vzz_axis": "along c", "isotope": "121Sb", "quadrupole_coupling_size_MHz": 51.9, "highest_NQR_line_MHz": 15.6}, "O": {"Vzz_1e21_V_per_m2": -7.79, "asymmetry": 0.96, "isotope": "17O", "quadrupole_coupling_size_MHz": 4.82, "highest_NQR_line_MHz": 1.28}}}, "structure": {"cell": {"a": 4.972, "c": 8.845}, "sites": [["Al", "2c", "1/3", "2/3", 0.25], ["Mo", "2b", 0, 0, 0], ["Sb", "2d", "2/3", "1/3", 0.25], ["O", "12i", 0.0131, 0.3458, 0.1324]], "relaxed_in": "r²SCAN", "starting_structure": "a calculated one from the Alexandria database"}, "ground_state": {"method": "r²SCAN", "program": "dft", "energy_above_hull_meV_per_atom": 127, "magnetic_order": "antiferromagnetic"}, "notes_on_the_results": {"notes": ["Among the atoms of Sb, Vzz lies along 2 different directions.", "By Löwdin's projections, Sb's p orbital along the axis of Vzz holds 0.58 electrons, and the two across it 0.58 each on average. These counts move charge from anions to cations, so they compare only between sites with like neighbours, and to about 0.03 electron. In our tests an imbalance of under 0.2 electron followed the gradient poorly.", "The gradients are those of the magnetic state, whose order, uneven filling of the orbitals or slight distortion can give a site a gradient or an asymmetry that the structure's symmetry forbids. Where it makes a site's atoms differ, the largest is given. Vzz runs from +0.35 to +0.37 at Al. An NQR line leaves out the hyperfine field of that order, which would split it.", "Where the asymmetry is near 1, Vzz's sign and axis say little.", "The remaining notes are on the crystal's structure and ground state.", "In rougher runs, whose k-points may differ, another magnetic order lies only 3.1 meV per Mo above the one that is given, and has a gap in r²SCAN that is about 0.3 eV narrower.", "Without a U, the gap in r²SCAN of a compound with moments on an open d shell can be several times too narrow."]}, "run_times": {"this_property": ["r²SCAN single point with electric field gradients (72 atoms, 96 k-points, spin-polarised): 2.9 min on 16 vCPUs (AMD EPYC).", "r²SCAN single point (72 atoms, 96 k-points, spin-polarised): 4.8 min on 16 vCPUs (AMD EPYC).", "Together these used 2.1 vCPU-hours."]}}